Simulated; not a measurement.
{"material": "amorphous SiO₂/largely crystalline HfO₂ with an oxide layer of 75% Sn and 25% Ca", "family": "dipole layers between amorphous silica and largely crystalline hafnia", "design": {"dopant": "Ca", "codopant": "Sn", "share": 75}, "added_cations_1e14_per_cm2": {"Ca": 1.81, "Sn": 5.44}, "method": "Learned potentials made this structure. NEP89 quenched the two films, and PET-MAD relaxed them, and then, with every mass set to 25 u, melted the middle of the stack at 5000 K, held it at 3200 K for 4.5 ps, cooled it to 1400 K in 9 ps and then to 100 K, and relaxed it. r²SCAN at 500 eV (PAW, Γ point, dipole correction) then relaxed it for up to 12 steps, towards 0.12 eV/Å. Atoms tagged 0 stayed where the potentials put them, and those tagged 2 moved as one body. The undoped stacks' and crystalline oxides' values were calculated beforehand in the DFT code, with the same PAW files. A threshold shift is the vacuum step of a blank, which is the same stack with a layer of HfO₂, less this stack's.", "check_against_measurements": "This method missed its check: for six elements, differences between mean shifts were 0.32 V off, where 0.25 was allowed and predicting no change gives 0.44. That supports a large change's direction, and not its size. The other quantities are unchecked. No measured shift was compared for Ca. No measured shift was compared for Sn.", "limits": "There is no silicon channel, gate metal or fixed charge, and the layer was put at the interface by hand. The potentials have no explicit long-range electrostatics. PET-MAD's energies favour large dipoles more than r²SCAN's do, so it probably exaggerates differences between layers. The slab's free faces can set its gap. The melt's height is fixed by an assumed volume for each oxide, which the added thickness mostly repeats.", "note": "This is one small glass. Its step scatters from glass to glass by 0.6 to 1.2 V, depending on the layer, so only the mean of many is a prediction. A state's shares are as the DFT code divides it among the atoms, and another division would give other shares.", "zero_of_the_shifts": "The blank only adds HfO₂ to HfO₂, which should shift nothing, yet its vacuum step lies 0.26 ± 0.05 V from that of the stack with no layer, for an unknown cause. So the zero of these shifts is unsure by about that much, and those from the blank were mostly more negative than the measured ones. This layer's mean shift is negative from the blank and positive from the stack with no layer, so the calculation doesn't show which way it moves a threshold.", "threshold_shift_of_all_cells_V": {"mean": -0.205, "standard_error": 0.081, "cells": 120, "mean_from_the_stack_with_no_layer": 0.043}, "r2SCAN": {"vacuum_step_hafnia_less_silica_eV": -1.806, "slab_gap_eV": 2.919, "highest_filled_state_shares": {"O": 0.94, "Si": 0.04, "Hf": 0.0, "Ca": 0.02, "Sn": 0.0}, "lowest_empty_state_shares": {"O": 0.56, "Si": 0.02, "Hf": 0.09, "Ca": 0.02, "Sn": 0.31}, "threshold_shift_V": 0.305, "largest_force_left_eV_per_angstrom": 0.237, "dopants": {"Ca": {"effective_coordination_number": 4.63, "oxygen_bond_angstrom": 2.304, "share_of_its_oxygens_on_Si": 0.4, "share_of_its_oxygens_on_Hf": 0.5}, "Sn": {"effective_coordination_number": 5.08, "oxygen_bond_angstrom": 2.047, "share_of_its_oxygens_on_Si": 0.3, "share_of_its_oxygens_on_Hf": 0.67}}, "Si_O_Si_bridges": 43, "oxygens_on_one_Si": 10, "O_O_bonds": 0}, "structure_from_the_learned_potentials": {"cell_angstrom": [10.5, 10.5, 29.0], "elements": "O Si O O O O Si O O O Si O O O Si O O Si O Si O Si O O O Si O Si Si O Si Si O O O O Si O O O O O Si O O O O O Si Si Si Si O O O O O O O O Si O O Si Si Si O O Si O Si O O Hf O Hf Hf Hf Hf O Hf O Hf Hf O O Hf O Hf O Hf O Hf O O Hf O O O Hf O Hf O O O O O O O O O O Hf O O O O O O O O O O O Hf Hf Hf O Hf O O Hf O O O O Hf O Hf O Hf O O O O O Ca Sn O O O Sn O O O O O O O O Sn Ca Sn Sn Sn O", "tags": "0101000010011010010001010111010000100011110111101101010110111110100100111122112212211212121122221111122122211221212221111222122111121211122221211111111111111111111111", "positions_angstrom": [[2.121, 7.28, 5.148], [7.023, 7.879, 9.693], [10.264, 1.556, 7.883], [7.736, 4.625, 16.403], [2.691, 8.242, 7.637], [8.355, 8.876, 6.702], [4.831, 10.38, 6.032], [0.05, 10.174, 5.922], [5.494, 2.568, 11.55], [6.27, 8.581, 8.27], [0.687, 0.964, 6.659], [3.125, 8.23, 11.516], [1.17, 2.384, 9.969], [10.127, 7.461, 5.519], [2.339, 6.996, 10.856], [0.096, 8.623, 7.935], [5.405, 4.219, 6.298], [4.494, 5.15, 9.864], [1.073, 3.748, 7.488], [0.381, 2.865, 8.642], [3.674, 9.359, 5.453], [8.698, 4.999, 10.104], [3.021, 3.514, 5.625], [5.124, 7.677, 13.072], [0.8, 4.905, 5.164], [6.314, 4.0, 11.808], [2.242, 4.674, 14.837], [4.045, 2.351, 10.818], [0.868, 6.426, 5.732], [3.785, 3.705, 9.966], [1.425, 3.586, 5.912], [3.498, 0.993, 8.254], [4.831, 1.484, 5.558], [4.603, 10.494, 7.624], [8.177, 8.788, 10.484], [6.742, 6.724, 6.541], [9.913, 8.779, 6.472], [4.023, 2.496, 7.856], [3.687, 1.058, 9.861], [0.734, 0.925, 12.231], [8.6, 10.309, 12.786], [6.583, 4.27, 13.366], [6.857, 8.356, 6.784], [5.418, 5.212, 11.188], [3.332, 6.229, 9.863], [9.646, 3.974, 9.174], [7.824, 6.362, 9.538], [1.055, 6.288, 7.35], [1.06, 5.767, 14.985], [0.35, 5.182, 12.254], [1.317, 7.613, 8.24], [6.568, 7.816, 13.778], [0.813, 2.128, 5.509], [0.776, 2.566, 16.318], [2.126, 0.716, 7.402], [4.842, 10.128, 12.121], [0.587, 3.582, 12.21], [6.137, 9.443, 5.788], [7.656, 4.008, 10.884], [1.202, 7.486, 9.828], [4.712, 8.595, 11.764], [10.353, 8.552, 12.271], [0.236, 5.321, 16.324], [5.452, 5.758, 6.911], [8.74, 8.847, 12.034], [3.242, 7.932, 6.12], [4.287, 6.706, 6.304], [5.682, 7.957, 10.602], [4.372, 2.923, 6.313], [5.309, 5.519, 8.518], [1.315, 2.274, 11.614], [1.536, 7.325, 15.101], [0.822, 9.698, 20.286], [7.8, 5.732, 18.513], [2.53, 3.391, 21.831], [4.28, 4.805, 22.317], [3.069, 3.495, 16.184], [9.491, 3.089, 19.733], [4.28, 10.053, 22.33], [6.034, 5.917, 22.037], [6.076, 8.267, 19.799], [9.529, 3.388, 21.835], [0.78, 4.803, 22.317], [2.421, 8.529, 19.661], [2.896, 1.658, 17.323], [2.53, 0.665, 22.034], [9.617, 8.523, 19.69], [4.279, 8.679, 23.802], [7.796, 0.486, 18.449], [7.776, 3.43, 23.79], [4.348, 5.79, 18.417], [7.904, 4.524, 20.184], [9.531, 2.137, 23.419], [2.529, 8.639, 21.847], [4.277, 3.433, 23.788], [0.781, 10.051, 22.33], [1.73, 5.973, 11.935], [7.859, 9.75, 20.19], [9.546, 4.453, 18.255], [0.68, 5.837, 18.356], [4.462, 5.176, 16.423], [7.782, 4.803, 22.32], [0.78, 6.237, 23.848], [7.788, 1.99, 19.955], [4.281, 0.994, 23.847], [6.027, 3.393, 21.833], [6.028, 8.641, 21.847], [4.229, 7.312, 19.818], [7.62, 10.463, 16.522], [0.781, 0.993, 23.849], [0.783, 3.432, 23.788], [7.792, 7.217, 19.958], [2.53, 7.384, 23.426], [4.161, 4.584, 20.163], [7.786, 6.237, 23.85], [9.53, 0.66, 22.039], [6.032, 0.666, 22.036], [4.262, 9.577, 16.542], [10.252, 10.247, 15.155], [4.036, 9.887, 20.001], [1.932, 9.727, 17.866], [9.532, 5.915, 22.032], [9.528, 8.637, 21.846], [4.28, 6.238, 23.846], [5.962, 3.022, 19.728], [7.779, 10.051, 22.332], [6.031, 2.141, 23.418], [8.484, 2.277, 14.894], [0.711, 0.98, 17.649], [9.682, 10.035, 18.313], [2.554, 4.451, 18.059], [2.531, 2.142, 23.416], [6.088, 9.681, 18.429], [2.529, 5.918, 22.032], [2.433, 9.865, 14.492], [6.101, 6.957, 18.073], [4.344, 0.481, 18.258], [7.781, 0.992, 23.852], [9.532, 7.384, 23.426], [0.78, 8.679, 23.802], [6.032, 7.386, 23.428], [5.989, 1.663, 18.168], [7.776, 8.677, 23.804], [4.734, 2.924, 15.234], [6.526, 6.736, 15.007], [2.916, 2.283, 11.999], [6.308, 8.585, 16.489], [9.41, 3.427, 16.257], [9.248, 1.98, 17.84], [4.092, 2.041, 19.735], [0.844, 7.224, 19.83], [2.523, 8.656, 16.199], [9.699, 5.628, 11.226], [0.813, 4.533, 20.115], [6.641, 9.353, 14.418], [2.546, 7.147, 17.804], [10.483, 5.585, 13.781], [9.492, 7.018, 18.152], [0.89, 2.034, 19.371], [7.869, 7.693, 12.818], [8.353, 0.284, 14.729], [4.506, 0.507, 14.018], [6.056, 4.648, 15.233], [2.507, 3.269, 19.767], [0.722, 9.892, 13.448], [6.026, 4.517, 18.469]]}, "structure_after_r2SCAN": {"cell_angstrom": [10.5, 10.5, 29.0], "elements": "O Si O O O O Si O O O Si O O O Si O O Si O Si O Si O O O Si O Si Si O Si Si O O O O Si O O O O O Si O O O O O Si Si Si Si O O O O O O O O Si O O Si Si Si O O Si O Si O O Hf O Hf Hf Hf Hf O Hf O Hf Hf O O Hf O Hf O Hf O Hf O O Hf O O O Hf O Hf O O O O O O O O O O Hf O O O O O O O O O O O Hf Hf Hf O Hf O O Hf O O O O Hf O Hf O Hf O O O O O Ca Sn O O O Sn O O O O O O O O Sn Ca Sn Sn Sn O", "tags": "0101000010011010010001010111010000100011110111101101010110111110100100111122112212211212121122221111122122211221212221111222122111121211122221211111111111111111111111", "positions_angstrom": [[2.121, 7.28, 5.148], [6.986, 7.844, 9.654], [10.264, 1.556, 7.883], [7.331, 4.32, 16.297], [2.691, 8.242, 7.637], [8.355, 8.876, 6.702], [4.831, 10.38, 6.032], [0.05, 10.174, 5.922], [5.48, 2.53, 11.393], [6.27, 8.581, 8.27], [0.687, 0.964, 6.659], [3.138, 8.246, 11.561], [1.173, 2.36, 9.954], [10.127, 7.461, 5.519], [2.339, 7.035, 10.879], [0.096, 8.623, 7.935], [5.405, 4.219, 6.298], [4.469, 5.163, 9.848], [1.073, 3.748, 7.488], [0.381, 2.865, 8.642], [3.674, 9.359, 5.453], [8.666, 4.98, 9.998], [3.021, 3.514, 5.625], [5.166, 7.551, 13.021], [0.8, 4.905, 5.164], [6.306, 3.935, 11.725], [1.86, 4.603, 14.68], [3.997, 2.374, 10.752], [0.868, 6.426, 5.732], [3.686, 3.745, 9.955], [1.425, 3.586, 5.912], [3.498, 0.993, 8.254], [4.831, 1.484, 5.558], [4.603, 10.494, 7.624], [8.18, 8.72, 10.415], [6.742, 6.724, 6.541], [9.913, 8.779, 6.472], [4.023, 2.496, 7.856], [3.651, 1.048, 9.859], [0.71, 0.963, 12.282], [8.734, 10.068, 12.803], [6.48, 4.096, 13.303], [6.857, 8.356, 6.784], [5.422, 5.172, 11.148], [3.35, 6.278, 9.892], [9.599, 3.923, 9.102], [7.758, 6.321, 9.458], [1.055, 6.288, 7.35], [0.675, 5.684, 14.825], [0.294, 5.208, 12.108], [1.317, 7.613, 8.24], [6.651, 7.494, 13.66], [0.813, 2.128, 5.509], [0.454, 2.489, 16.098], [2.126, 0.716, 7.402], [4.894, 10.079, 12.251], [0.558, 3.61, 12.12], [6.137, 9.443, 5.788], [7.68, 3.995, 10.86], [1.228, 7.528, 9.83], [4.734, 8.569, 11.807], [10.38, 8.388, 12.181], [-0.203, 5.202, 16.109], [5.452, 5.758, 6.911], [8.766, 8.602, 11.935], [3.242, 7.932, 6.12], [4.287, 6.706, 6.304], [5.674, 7.976, 10.594], [4.372, 2.923, 6.313], [5.309, 5.519, 8.518], [1.273, 2.279, 11.589], [1.119, 7.242, 14.972], [0.397, 9.499, 20.057], [7.395, 5.54, 18.307], [2.114, 3.175, 21.603], [3.864, 4.59, 22.088], [2.647, 3.358, 15.984], [9.121, 2.879, 19.497], [3.864, 9.837, 22.102], [5.618, 5.702, 21.808], [5.666, 8.089, 19.566], [9.113, 3.172, 21.607], [0.364, 4.587, 22.088], [2.01, 8.351, 19.449], [2.547, 1.449, 16.979], [2.114, 0.45, 21.806], [9.193, 8.333, 19.461], [3.863, 8.463, 23.574], [7.39, 0.327, 18.243], [7.36, 3.214, 23.561], [3.942, 5.625, 18.216], [7.507, 4.32, 19.952], [9.115, 1.921, 23.19], [2.113, 8.424, 21.618], [3.86, 3.218, 23.559], [0.365, 9.835, 22.102], [1.7, 5.99, 11.927], [7.444, 9.553, 19.975], [9.176, 4.264, 18.046], [0.279, 5.662, 18.155], [4.094, 5.023, 16.218], [7.366, 4.587, 22.092], [0.364, 6.022, 23.619], [7.403, 1.81, 19.712], [3.865, 0.778, 23.619], [5.611, 3.177, 21.604], [5.612, 8.425, 21.619], [3.823, 7.121, 19.617], [7.052, 10.498, 16.296], [0.365, 0.777, 23.62], [0.367, 3.216, 23.559], [7.376, 7.022, 19.749], [2.114, 7.168, 23.198], [3.734, 4.372, 19.941], [7.37, 6.021, 23.622], [9.114, 0.444, 21.811], [5.616, 0.45, 21.808], [3.903, 9.368, 16.382], [10.053, 10.289, 15.255], [3.645, 9.687, 19.772], [1.535, 9.56, 17.665], [9.115, 5.7, 21.804], [9.112, 8.421, 21.617], [3.864, 6.023, 23.618], [5.547, 2.846, 19.505], [7.363, 9.835, 22.104], [5.614, 1.925, 23.189], [8.301, 2.114, 14.607], [0.296, 0.764, 17.266], [9.231, 9.826, 18.06], [2.154, 4.275, 17.843], [2.115, 1.926, 23.188], [5.711, 9.514, 18.206], [2.113, 5.702, 21.803], [2.107, 9.768, 14.374], [5.698, 6.791, 17.855], [3.958, 0.304, 18.028], [7.364, 0.776, 23.624], [9.116, 7.168, 23.198], [0.364, 8.463, 23.574], [5.616, 7.17, 23.2], [5.57, 1.508, 17.966], [7.36, 8.462, 23.575], [4.323, 2.814, 14.971], [6.434, 6.436, 14.881], [2.895, 2.257, 11.979], [5.912, 8.419, 16.248], [9.067, 3.289, 16.042], [8.886, 1.788, 17.564], [3.659, 1.852, 19.488], [0.44, 7.03, 19.613], [2.17, 8.51, 16.026], [9.745, 5.667, 10.991], [0.409, 4.328, 19.902], [6.935, 8.938, 14.366], [2.15, 6.972, 17.603], [10.18, 5.57, 13.557], [9.079, 6.829, 17.951], [0.502, 1.842, 19.071], [7.889, 7.383, 12.606], [8.109, 0.135, 14.671], [3.877, 0.765, 13.74], [5.709, 4.46, 15.08], [2.079, 3.06, 19.543], [0.385, 9.885, 13.394], [5.605, 4.353, 18.278]]}, "run_times": ["melt and quench of 2 cells with the learned potential PET-MAD, 64 runs (166 atoms): 2,030 to 5,473 s each on 4 vCPUs (AMD EPYC, Intel Xeon).", "r²SCAN relaxation, 126 runs (166 atoms): 122 to 878 s each on 16 vCPUs (AMD EPYC, Intel Xeon).", "HSE06 single point, 4 runs (166 atoms): 543 to 712 s each on 16 vCPUs (AMD EPYC, Intel Xeon)."]}